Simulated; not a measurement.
{"title": "Diffusion of Bi through Ru₂Al₃, by Al vacancies", "series": ["Bi in intermetallic compounds, on a host atom's site", "Guests in Ru₂Al₃, on the Al site"], "method": "Plane-wave PAW DFT in our DFT code, in a neutral periodic cell of the ideal crystal, of fixed size, at 0 K, with no zero-point energy or spin–orbit coupling. The learned potential PET-MAD-S 1.6 proposed starting structures, and gives none of the values. r²SCAN relaxed them with quicker settings: a 2×2×2 k-mesh, a smearing of 0.2 eV, coarser grids, larger cores for a host's late metals, and plane waves that fade out around 390 eV. r²SCAN's energies are single points at those structures, on a 5×5×5 mesh (interpolated from a coarser one) with that cutoff at 450 eV and a search for lower electronic and magnetic states, and are extrapolated from a smearing of 0.1 eV to none. PBEsol, RPBE and optB86b-vdW gave single points on the coarse mesh, with spin only where r²SCAN has moments and with those structures stretched to each one's own lattice, and take r²SCAN's correction for the mesh.", "search": "The potential found 19 forms and tried 67 paths between them. r²SCAN then made 23 relaxations, screened the saddles that could matter by single points, and made 4 climbing-image elastic bands, from bent starts. No saddle's vibrations were calculated. The search allows one vacancy, within 5.0 Å of the guest, and at most one host atom on a wrong site, so it leaves out clusters of vacancies. This is diffusion through the perfect lattice, while in a real film grain boundaries are often much faster.", "definitions": "The migration barrier is the highest saddle of the lowest path found on which the guest can travel without end, over the defect's lowest form. The pair has to travel as a whole, so the vacancy must also get round the guest, or leave it and come back. A binding energy is positive where the two attract. The activation energies are the highest saddle over the lone guest on its site, with and without the cost of making the vacancy, and hold at low temperature while few guests are paired. But where a vacancy costs less than the binding energy, most guests on these sites are paired in equilibrium, so the one with equilibrium vacancies counts from the pair, and equals the migration barrier. Clusters aren't allowed for. A guest that prefers another sort of site has to pay that difference too. A removed host atom goes to a reservoir at either of two limits. Each is where the host meets that pure element (hexagonal close-packed Ru; face-centred cubic Al) or, if that comes first, where the other element's vacancies cost nothing. Each method has its own limits, which are named as in r²SCAN. These are outer bounds, which ignore antisites, the host's other compounds and any that the guest would form. A relaxation volume is by how much the defect would swell the crystal at a fixed shape (which the bulk modulus also assumes), and directions are on the conventional cell's three axes.", "known_errors": "Against measurements, the main method's activation energies with equilibrium vacancies, taken at a pure element's chemical potential or midway between the two and not at these records' narrower limits, were 51% off on average (2.25 eV, and at worst 101% too high, for Mo in MoSi₂) for 10 cases in TiC, ZrC, NbC, NiAl, MoSi₂, TiSi₂, CoSi₂ and TiN, and 9 were too high. That misses our mark for the values. The other functionals erred alike. The cell's size and the search's limits explain a part. The rest, which wasn't tested, is probably that real samples are off stoichiometry, and diffuse by clusters of defects or along boundaries. So diffusion in a real film may be many decades faster. The barrier wasn't checked apart from the other terms. In tests, a final mesh 1.6 times as dense moved 9 barriers by 0.01 eV on average (0.4% of their size, and 0.03 eV at most), and 21 vacancies' formation energies by 0.03 eV on average (1.4% of their size, and 0.13 eV at most). Cells of twice the size moved 14 barriers by 0.09 eV on average (3.0% of their size, and 0.39 eV at most), and 12 vacancies' formation energies by 0.07 eV on average (2.3% of their size, and 0.29 eV at most). VASP in our DFT code's place moved 7 barriers by 0.01 eV on average (0.3% of their size, and 0.02 eV at most), and 4 vacancies' formation energies by 0.01 eV on average (0.3% of their size, and 0.02 eV at most). The search can miss a lower path or form. Of 53 routes that a test searched again, twice as hard and with other potentials, 4 ended with a saddle or a resting form over 0.1 eV lower, and 2 with one that much higher, by up to 23% of the barrier. Binding energies are less sure in proportion. The denser mesh moved 7 of them by 0.03 eV on average (9% of their size, and 0.06 eV at most), and the larger cells moved 10 by 0.04 eV (10%, and 0.14 eV at most).", "doubts": ["Some of these results are doubtful; see the notes after them."], "host": {"name": "Ru₂Al₃", "structure": "Os₂Al₃ type", "space_group": "I4/mmm (139)", "r²SCAN lattice constants, Å": [3.077, 3.077, 14.287], "r²SCAN bulk modulus, GPa": 194, "supercell": "125 sites, at least 13.01 Å from their images", "formation energy, eV per atom": {"r²SCAN": -0.77, "PBEsol": -0.67, "RPBE": -0.67, "optB86b-vdW": -0.67}, "r²SCAN mean Bader charges, e": {"Ru": -2.96, "Al": 1.98}, "r²SCAN chemical potentials, in eV from the pure elements'": {"Ru-rich": {"Ru": 0.0, "Al": -1.28}, "Al-rich": {"Ru": -1.91, "Al": 0.0}}}, "values": {"migration barrier, eV": {"r²SCAN": 1.96, "PBEsol": 1.78, "RPBE": 1.69, "optB86b-vdW": 1.76}, "vacancy's formation energy, eV": {"against pure Al": {"r²SCAN": 3.28, "PBEsol": 3.15, "RPBE": 2.89, "optB86b-vdW": 2.98}, "Ru-rich": {"r²SCAN": 2.0, "PBEsol": 2.03, "RPBE": 1.77, "optB86b-vdW": 1.87}, "Al-rich": {"r²SCAN": 3.28, "PBEsol": 3.15, "RPBE": 2.89, "optB86b-vdW": 2.98}}, "activation energy with equilibrium vacancies, eV": {"Ru-rich": {"r²SCAN": 3.06, "PBEsol": 2.98, "RPBE": 2.64, "optB86b-vdW": 2.78}, "Al-rich": {"r²SCAN": 4.33, "PBEsol": 4.1, "RPBE": 3.76, "optB86b-vdW": 3.89}}, "binding energy of the lowest pair, eV": {"r²SCAN": 0.91, "PBEsol": 0.83, "RPBE": 0.83, "optB86b-vdW": 0.85}, "activation energy at a fixed concentration of vacancies, eV": {"r²SCAN": 1.06, "PBEsol": 0.95, "RPBE": 0.86, "optB86b-vdW": 0.91}, "the path's highest hop that moves the guest": {"in which": "the guest moves 2.04 Å", "its top over the lowest pair, eV": {"r²SCAN": 1.08, "PBEsol": 0.96, "RPBE": 0.87, "optB86b-vdW": 0.93}}, "directions": "That barrier is for travel within the (0 0 1) plane or any equivalent. A vacancy that goes further than 5.0 Å from the guest wasn't tried, and might open more directions at that barrier.", "migration barrier in all three dimensions (an upper bound), eV": {"r²SCAN": 4.21, "PBEsol": 4.05, "RPBE": 3.68, "optB86b-vdW": 3.88}, "agreement": "r²SCAN, PBEsol, RPBE and optB86b-vdW put the migration barrier from 1.69 to 1.96 eV, a spread of 14% of r²SCAN's value."}, "rates": {"about": "Each is log₁₀ of a rate in s⁻¹, as ν exp(−E/kT) with that functional's energy. ν is 6.4 THz, the frequency in a sine-shaped well of the limiting hop's r²SCAN height, length and mass. That leaves out the entropy and the number of equivalent hops, which can add two or more decades, and an error of 0.1 eV is 0.75 decades at 400 °C.", "one pair's passages over the highest saddle": {"100 °C": {"r²SCAN": -13.7, "PBEsol": -11.3, "RPBE": -10.0, "optB86b-vdW": -10.9}, "400 °C": {"r²SCAN": -1.9, "PBEsol": -0.5, "RPBE": 0.1, "optB86b-vdW": -0.3}, "800 °C": {"r²SCAN": 3.6, "PBEsol": 4.4, "RPBE": 4.9, "optB86b-vdW": 4.6}}}, "the lowest form, in r²SCAN": {"form": "The guest is on a site of Al, 0.13 Å from its centre. Empty site: Al (2.6 Å from the guest).", "guest's nearest atoms' distances, Å": {"Ru": [2.64, 2.64, 2.64, 2.64, 2.76, 2.76, 2.76, 2.76], "Al": [2.99, 3.17, 3.17, 3.17, 3.17]}, "guest's Bader charge, e": 0.28, "guest's Bader volume, Å³": 18.0, "guest's moment, μB": 0.0, "relaxation volume, Å³": 4.2, "atoms around the guest (x y z from it, Å)": "Ru 1.58 1.58 1.40; Ru 1.58 -1.58 1.40; Ru -1.58 -1.58 1.40; Ru -1.58 1.58 1.40; Ru -1.55 1.55 -1.68; Ru -1.55 -1.55 -1.68; Ru 1.55 -1.55 -1.68; Ru 1.55 1.55 -1.68; Al 0.00 0.00 -2.99; Al 3.17 0.00 -0.13; Al 0.00 -3.17 -0.13; Al 0.00 3.17 -0.13; Al -3.17 0.00 -0.13"}, "the highest saddle, in r²SCAN": {"on a hop in which": "an atom of Al moves 2.67 Å", "that atom's nearest atoms' distances, Å": {"Ru": [2.4, 2.52, 2.83, 3.03], "Al": [2.49, 2.51, 2.76], "Bi": [2.69]}, "guest's nearest atoms' distances, Å": {"Ru": [2.62, 2.64, 2.64, 2.65, 2.74], "Al": [2.69, 2.76, 2.78, 2.8, 2.98, 3.05, 3.14, 3.15]}, "guest's Bader charge, e": -0.3, "guest's Bader volume, Å³": 20.3, "guest's moment, μB": 0.0, "relaxation volume, Å³": 6.0, "atoms around the guest (x y z from it, Å)": "Ru 1.58 1.54 1.42; Ru -1.57 -1.60 1.41; Ru 1.58 -1.60 1.40; Ru -1.55 1.54 1.50; Al -2.41 0.90 -0.79; Ru 0.00 -0.04 -2.73; Al 1.63 1.59 -1.56; Al 1.63 -1.66 -1.53; Al -1.65 -1.64 -1.55; Al 0.01 -0.05 2.98; Al -0.04 3.05 0.09; Al 3.14 -0.04 0.12; Al -0.01 -3.15 0.11"}, "path": {"about": "Energies here are r²SCAN's with the quicker settings, over form A, which is the lowest with the final ones. These hops can be repeated without end, and each round advances the guest by 1.54 Å along [1 0 0] on average.", "forms": {"A": {"energy, eV": 0.0, "form": "The guest is on a site of Al, 0.13 Å from its centre. Empty site: Al (2.6 Å from the guest)."}, "B": {"energy, eV": 0.33, "form": "The guest is on a site of Al, 0.34 Å from its centre. Empty site: Al (2.4 Å from the guest)."}, "C": {"energy, eV": 0.86, "form": "The guest is on a site of Al, 0.15 Å from its centre. Empty site: Al (2.9 Å from the guest)."}}, "hops": [{"from": "B", "to": "C", "in which": "an atom of Al moves 2.67 Å", "top, eV": 1.96}, {"from": "C", "to": "B", "in which": "an atom of Al moves 2.67 Å", "top, eV": 1.96}, {"from": "B", "to": "B", "in which": "the guest moves 2.04 Å", "top, eV": 1.07}]}, "notes_on_the_results": {"doubts": ["A host atom's hop limits the path, and atoms can take wrong sites well under its top. Cycles with two host atoms on wrong sites weren't tried, so the barrier is an upper bound."]}, "run_times": ["r²SCAN relaxation of the perfect supercell, in our DFT code (125 atoms): 48 s on 16 vCPUs (AMD EPYC).", "r²SCAN single points at the full cutoff, on the fine mesh with a search for lower electronic states, and on the coarse mesh, in our DFT code, 7 runs (124 to 125 atoms): 29 to 65 s each on one H100.", "single points in PBEsol, RPBE, optB86b-vdW, in our DFT code, 4 runs (124 to 125 atoms): 12 to 21 s each on one H100.", "relaxations of a reference crystal or molecule in each functional, in our DFT code, 8 runs (1 to 6 atoms): 5 to 60 s each on 8 vCPUs (AMD EPYC).", "a search for forms and paths with the learned potential PET-MAD-S 1.6, which only proposes structures (124 atoms): 728 s on 8 vCPUs (AMD EPYC).", "a stretch of the search for the lowest path, which is many r²SCAN relaxations and elastic bands, in our DFT code (124 atoms): 90 s on one H100.", "a search for single sites' forms with the learned potential PET-MAD-S 1.6, which only proposes structures, 2 runs (124 to 125 atoms): 287 to 643 s each on 4 vCPUs (AMD EPYC).", "r²SCAN relaxations of one site, in our DFT code, 2 runs (124 to 125 atoms): 146 to 258 s each on 8 vCPUs (AMD EPYC, AMD EPYC 9755)."]}